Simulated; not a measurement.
{"formula": "BaZrO3", "space_group": "Pm-3m", "property": "the elastic constants, and the bulk, shear and Young's moduli, in HSE06", "method": {"name": "small strains in HSE06, starting from the crystal as relaxed in HSE06", "program": "dft", "run_in": "HSE06", "as_run": ["The DFT code strained the relaxed crystal in HSE06. Its stresses are corrected for a coarse k-mesh by runs of r²SCAN."], "in_general": "The crystal is relaxed in HSE06, with D3 dispersion if its ground state is in HSE06+D3 or has layers, chains or molecules, and strained slightly along each independent direction, in its magnetic order. Each cell's atoms are relaxed on a coarse k-mesh, and r²SCAN's change of stress on a fine one corrects for that, except in magnetic, correlated or nearly gapless insulators. The moduli are Hill's means at 0 K. The DFT code relaxes the crystal and each strained cell's atoms, and gives the stresses. Our own scripts combine them and fit the constants."}, "notes": ["The DFT code strained the relaxed crystal in HSE06. Its stresses are corrected for a coarse k-mesh by runs of r²SCAN."], "values": {"bulk_modulus_in_HSE06_in_GPa": 165, "shear_modulus_in_HSE06_in_GPa": 102, "Young's_modulus_in_HSE06_in_GPa": 253}, "structure": {"cell": {"a": 4.192}, "sites": [["Ba", "1a", 0, 0, 0], ["Zr", "1b", 0.5, 0.5, 0.5], ["O", "3c", 0, 0.5, 0.5]], "relaxed_in": "HSE06", "starting_structure": "a measured one from the Crystallography Open Database"}, "notes_on_the_results": {"notes": ["Elastic constants in GPa (atoms relaxed under strains of about 1%): C₁₁ = 321, C₁₂ = 87.1, C₄₄ = 92.8.", "A polycrystal, by Hill's mean: bulk modulus 165 GPa, shear modulus 102 GPa, Young's modulus 253 GPa, Poisson's ratio 0.24.", "Held at the hybrid's lattice and not its own, and with its atoms relaxed, r²SCAN gives a bulk modulus of 170 GPa and a shear modulus of 103 GPa."]}, "run_times": {"this_calculation": ["r²SCAN relaxation in a fixed cell for the elastic constants, 3 runs (5 atoms, 256 k-points, 1 step): 3 to 5 s each on 4 vCPUs (Intel Xeon), summing to 13 s.", "HSE06 relaxation in a fixed cell for the elastic constants, 2 runs (5 atoms, 54 k-points, 1 step): 9 to 23 s each on 16 vCPUs (Intel Xeon).", "r²SCAN single point for the elastic constants, 4 runs (5 atoms): from 2 s (54 k-points) to 3 s (256 k-points) on 4 vCPUs (Intel Xeon), summing to 10 s.", "Together these used 10 vCPU-minutes."]}}